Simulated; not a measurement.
{"formula": "TlBe2(BO3)F2", "space_group": "R32", "property": "Bader charges", "method": {"name": "r²SCAN, with Bader's analysis of the density", "program": "our DFT code", "known_error": "In our tests on over 100 crystals, our DFT code's and VASP's mean charges of an element differed by 0.01 e in the median, and by about 0.3 e at most, in perchlorates, where our DFT code's match a calculation with all the electrons."}, "notes": ["A Bader charge is not an oxidation state: in a salt it's usually smaller, and in an alloy it also counts how the atoms share the space.", "Our own script averages the atoms' charges, and gives any maximum of the density on a bond between two like atoms of a non-metal or metalloid to those atoms.", "The values leave out spin–orbit coupling.", "The remaining notes are on the crystal's structure and ground state.", "The gap in r²SCAN is typically 20 to 30% too narrow, by our tests.", "With spin–orbit coupling a gap in r²SCAN is usually too narrow, so it needn't be nearer the real one than the gap without."], "values": {"mean_charges_e": {"Tl": 0.9, "Be": 1.77, "B": 2.43, "O": -1.69, "F": -0.89}, "mean_basin_volumes_Å3": {"Tl": 30.1, "Be": 1.3, "B": 1.7, "O": 14.9, "F": 16.0}}, "structure": {"cell": {"a": 4.439, "c": 19.669}, "sites": [["Tl", "3a", 0, 0, 0], ["Be", "6c", 0, 0, 0.195], ["B", "3b", 0, 0, 0.5], ["O", "9e", 0.3088, 0, 0.5], ["F", "6c", 0, 0, 0.273]], "relaxed_in": "r²SCAN", "starting_structure": "a measured one from the Crystallography Open Database"}, "ground_state": {"method": "r²SCAN", "program": "our DFT code", "energy_above_hull_meV_per_atom": 0, "magnetic_order": "none"}, "run_times": {"this_property": ["Our DFT code, r²SCAN single point with Bader charges (9 atoms, 392 k-points): 8 s on 4 vCPUs (AMD EPYC)."]}}